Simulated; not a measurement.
{"formula": "Sc6WO12", "space_group": "R-3", "property": "relaxed structure and formation energy", "method": {"name": "r²SCAN", "program": "dft", "known_error": "On oxides and halides in our tests, it missed measured formation enthalpies by 0.07 eV per atom and volumes by 1% on average. Its competing phases and elements may have used one too. Put on one zero, their energies agreed within 0.13 meV per atom in nine of ten, but about one magnetic run in fifty ended in another state."}, "notes": ["A learned potential took the relaxation's first steps, and DFT finished it. No distortion of lower symmetry was looked for, except any that an order of spins or orbitals brings, so the crystal may be unstable against one.", "The values with spin–orbit coupling rest on a further run, with no atom moved. All the others leave it out.", "The hull is built from a list of measured and predicted phases of these elements, in the same method. Most of those were relaxed by a learned potential and then loosely by DFT, which in a few left the potential's cell as it was.", "In our tests the cohesive energies of 22 transition metals missed by 0.4 eV per atom on average, and a compound carries its elements' errors in proportion.", "A label such as O1 counts that element's sites, in the structure's order.", "The formation energy is relative to hcp Sc (ferromagnetic in r²SCAN, unlike the real metal; the moments lower that metal by about 40 meV per Sc atom), bcc W and O₂ molecules.", "Our list of phases has no other structure of this formula, so none was compared.", "In a wide-gap oxide of Ti, V, Nb, Ta, Mo or W, the gap in r²SCAN is typically 0 to 15% below the measured edge of absorption, by our tests."], "values": {"formation_energy_eV_per_atom": -3.56, "energy_above_hull_meV_per_atom": 0, "cohesive_energy_eV_per_atom": 7.05, "band_gap_eV": 3.63, "gap_is_direct": false, "least_direct_gap_eV": 3.76, "density_g_per_cm3": 4.98, "volume_Å3_per_atom": 11.33, "magnetic_order": "none", "formation_energy_with_spin_orbit_eV_per_atom": -3.557, "band_gap_with_spin_orbit_eV": 3.56, "least_direct_gap_with_spin_orbit_eV": 3.62, "dimensions_of_bonding": 3, "is_polar": false, "nearest_neighbours_Å": {"W–O": 1.92, "Sc–O": 2.04}, "neighbours": {"Sc": "7 O (6 at 2.04 to 2.21 and 1 at 2.70 Å)", "W": "6 O at 1.92 Å [WO₆ octahedron]", "O1": "1 W at 1.92 Å and 3 Sc (1 at 2.18, 1 at 2.21 and 1 at 2.70 Å)", "O2": "4 Sc at 2.04 to 2.15 Å"}, "shortest_distances_of_other_pairs_Å": {"Sc–Sc": 3.25, "Sc–W": 3.45}, "lowest_mixture_of_other_formulas": [{"formula": "Sc2O3", "space_group": "Ia-3", "share_of_atoms": 0.526, "formation_energy_eV_per_atom": -3.857, "structure_is_from": "the Materials Project"}, {"formula": "Sc2WO6", "space_group": "P321", "share_of_atoms": 0.474, "formation_energy_eV_per_atom": -3.208, "structure_is_by_analogy": true}], "energy_above_that_mixture_meV_per_atom": -10}, "measured": ["Measured: formation enthalpy -6577.2 kJ/mol.", "Measured: volume 11.66 Å³/atom (diffraction).", "Measured: volume 11.64 Å³/atom (diffraction)."], "structure": {"cell": {"a": 9.242, "c": 8.728}, "sites": [["Sc", "18f", 0.0331, 0.2498, 0.639], ["W", "3a", 0, 0, 0], ["O", "18f", 0.0243, 0.1848, 0.8796], ["O", "18f", 0.0242, 0.2169, 0.3945]], "relaxed_in": "r²SCAN", "before_relaxation": {"source": "a calculated one from the Materials Cloud three-dimensional crystals database, as copied in the data set Massive Atomic Diversity", "space_group": "R-3", "cell": {"a": 9.205, "c": 8.697}, "sites": [["Sc", "18f", 0.033, 0.2503, 0.6382], ["W", "3a", 0, 0, 0], ["O", "18f", 0.0247, 0.1859, 0.8789], ["O", "18f", 0.0246, 0.2166, 0.3944]]}}, "notes_on_the_results": {"notes": ["Through its 7 O, Sc shares edges with 8 Sc and 1 W, and corners with 2 Sc and 1 W. Through its 6 O, W shares edges with 6 Sc, and corners with 6 Sc.", "The relaxed crystal is itself among the listed phases, one from Alexandria, and the Materials Project or the COD lists a sample in its space group.", "No moments survive from a start with parallel spins.", "The band gap is indirect, from Γ to a point near k = (0, 0, 1.02). The least direct gap lies at a point near k = (0.33, 0.5, 0.05). Here k is in the reciprocal axes of the conventional cell."]}, "run_times": {"relaxation_and_ground_state": ["r²SCAN single point, 3 runs (19 atoms): from 9 s (54 k-points) to 13 s (160 k-points) on 4 vCPUs (AMD EPYC), summing to 34 s.", "r²SCAN relaxation (19 atoms, 54 k-points, 5 steps): 6 s on 16 vCPUs (AMD EPYC).", "r²SCAN single point with band energies, 2 runs (19 atoms, 54 k-points): 7 s (bands at 49 k-points) and 8 s (bands at 70 k-points) on 16 vCPUs (AMD EPYC).", "r²SCAN single point with band energies, 2 runs (19 atoms, 54 k-points, bands at 15 k-points): 9 s each on 4 vCPUs (AMD EPYC).", "r²SCAN+SOC single point with band energies (19 atoms, 54 k-points, bands at 10 k-points): 14 s on 16 vCPUs (AMD EPYC).", "Together these used 13 vCPU-minutes."]}}